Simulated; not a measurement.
{"formula": "BaAg2SiSe4", "space_group": "I222", "property": "Raman spectrum", "method": {"name": "harmonic modes at Γ, from force constants by displacements in r²SCAN+rVV10, and Born charges and Raman tensors by perturbation theory in r²SCAN, with Placzek's formula for a powder's areas at 532 nm and 300 K, off resonance", "program": "The DFT code, with our own scripts for the modes, their symmetries and their areas", "known_error": "In our tests on 40 insulators, half of 110 measured Raman lines were met within 1.4%, and nine in ten within 7%; the line of largest area was the one that is measured strongest in 8 of 10 crystals (whose spectra we took from memory), and no efficiency was set against a measured one."}, "notes": ["Strongest means of largest area. Widths aren't calculated, and a narrow line may stand taller.", "Only a few kinds of bond are examined in naming a mode's motion, so it may also stretch others.", "Stability away from Γ wasn't calculated.", "The remaining notes are on the crystal's structure and ground state.", "r²SCAN+rVV10 puts Cu's and Ag's filled d levels too high, so such a compound's gap is typically 0.6 to 1.1 eV too narrow, and can close."], "caution": "Some of these results are doubtful; see the notes after them.", "values": {"lines_allowed_by_symmetry": 21, "strongest_line_cm-1": 223, "strongest_line_percent_of_area": 35, "strongest_line_efficiency_1e-9_per_cm_per_sr": 1500, "total_efficiency_1e-9_per_cm_per_sr": 4300, "lines": [{"frequency_cm-1": 35, "symmetry": "B3", "area_percent_of_strongest": null, "kinetic_energy_and_motion": "Ba 40%, Se 35%, Ag 25%"}, {"frequency_cm-1": 43, "symmetry": "B2", "area_percent_of_strongest": null, "kinetic_energy_and_motion": "Ag 41%, Se 33%, Ba 26%"}, {"frequency_cm-1": 45, "symmetry": "B1", "area_percent_of_strongest": null, "kinetic_energy_and_motion": "Ag 67%, Se 17%, Ba 15%"}, {"frequency_cm-1": 48, "symmetry": "A", "area_percent_of_strongest": null, "kinetic_energy_and_motion": "Ag 100%"}, {"frequency_cm-1": 54, "symmetry": "B3", "area_percent_of_strongest": 78, "kinetic_energy_and_motion": "Ag 81%; stretches Ag–Se"}, {"frequency_cm-1": 70, "symmetry": "B2", "area_percent_of_strongest": 5, "kinetic_energy_and_motion": "Ag 54%, Se 32%; stretches Ag–Se"}, {"frequency_cm-1": 98, "symmetry": "B2", "area_percent_of_strongest": "<1", "kinetic_energy_and_motion": "Se 41%, Ag 35%, Ba 15%"}, {"frequency_cm-1": 102, "symmetry": "B1", "area_percent_of_strongest": "<1", "kinetic_energy_and_motion": "Ba 58%, Se 36%"}, {"frequency_cm-1": 110, "symmetry": "B3", "area_percent_of_strongest": "<1", "kinetic_energy_and_motion": "Se 61%, Ba 38%"}, {"frequency_cm-1": 116, "symmetry": "B2", "area_percent_of_strongest": "<1", "kinetic_energy_and_motion": "Se 68%, Ba 27%"}, {"frequency_cm-1": 118, "symmetry": "A", "area_percent_of_strongest": "<1", "kinetic_energy_and_motion": "Se 100%; bends SiSe₄ groups"}, {"frequency_cm-1": 138, "symmetry": "B1", "area_percent_of_strongest": 2, "kinetic_energy_and_motion": "Se 98%; turns SiSe₄ groups"}, {"frequency_cm-1": 143, "symmetry": "B3", "area_percent_of_strongest": 11, "kinetic_energy_and_motion": "Se 64%, Ag 25%; bends SiSe₄ groups"}, {"frequency_cm-1": 152, "symmetry": "A", "area_percent_of_strongest": 53, "kinetic_energy_and_motion": "Se 100%; bends SiSe₄ groups"}, {"frequency_cm-1": 165, "symmetry": "B1", "area_percent_of_strongest": 10, "kinetic_energy_and_motion": "Se 89%; bends SiSe₄ groups"}, {"frequency_cm-1": 188, "symmetry": "B3", "area_percent_of_strongest": 13, "kinetic_energy_and_motion": "Se 61%, Ag 38%; stretches Ag–Se"}, {"frequency_cm-1": 199, "symmetry": "B2", "area_percent_of_strongest": 6, "kinetic_energy_and_motion": "Se 63%, Ag 35%; stretches Ag–Se"}, {"frequency_cm-1": 223, "symmetry": "A", "area_percent_of_strongest": 100, "kinetic_energy_and_motion": "Se 100%; stretches Si–Se symmetrically"}, {"frequency_cm-1": 402, "symmetry": "B1", "area_percent_of_strongest": "<1", "kinetic_energy_and_motion": "Si 84%, Se 16%; stretches Si–Se antisymmetrically"}, {"frequency_cm-1": 402, "symmetry": "B3", "area_percent_of_strongest": 2, "kinetic_energy_and_motion": "Si 82%, Se 18%; stretches Si–Se antisymmetrically"}, {"frequency_cm-1": 415, "symmetry": "B2", "area_percent_of_strongest": 1, "kinetic_energy_and_motion": "Si 82%, Se 18%; stretches Si–Se antisymmetrically"}], "optical_modes_by_where_symmetry_allows_them": {"Raman": "4A", "Raman and infrared": "5B1 + 6B2 + 6B3"}, "mean_electronic_permittivity": 6.61}, "structure": {"cell": {"a": 7.004, "b": 7.204, "c": 8.172}, "sites": [["Ag", "4i", 0, 0, 0.3116], ["Ba", "2b", 0.5, 0, 0], ["Si", "2d", 0, 0.5, 0], ["Se", "8k", 0.1869, 0.3115, 0.8436]], "relaxed_in": "r²SCAN+rVV10", "starting_structure": "a calculated one, made by putting other elements into a structure from the Materials Project or the Crystallography Open Database and relaxing it with the learned potential PET-OMat"}, "ground_state": {"method": "r²SCAN+rVV10", "program": "dft", "energy_above_hull_meV_per_atom": 0, "magnetic_order": "none"}, "notes_on_the_results": {"notes": ["Its lines under 50 cm⁻¹ aren't counted among the strongest, in the shares or in the efficiencies. They lie close to the laser's own line, and their areas go nearly as the inverse square of an unsure frequency. As calculated, and in percent of the strongest line above 50 cm⁻¹, those areas are under 1 at 35, 4 at 43, 12 at 45 and 65 at 48 cm⁻¹.", "The line at 54 cm⁻¹ is 78% as strong as the strongest, so the calculation's error could make them change places.", "In the vibration at 223 cm⁻¹, with the largest move of an atom taken as 0.1 Å, the first-order changes of length include +0.10 Å for Si–Se (2.28 Å long), −0.04 to −0.03 Å for Ag–Se (2.59 to 2.89 Å long, and changing most at 2.89) and −0.06 to 0.00 Å for Ba–Se (3.38 to 3.39 Å long).", "With a least direct gap of only 0.95 eV in r²SCAN+rVV10, the Raman strengths are rough, and in our test a gap of 1.2 eV gave ZnO the wrong strongest line. They grow fast as a gap narrows, so any error in the gap shows in them, and a laser of 2.33 eV that is near the real gap, or above it, gives other strengths, by resonance.", "Polar modes are given at their transverse frequencies, with only the Raman area that is scattered within about 15 cm⁻¹ of those. Their longitudinal and oblique waves scatter at other frequencies, up to 429 cm⁻¹, and are left out of the lines, the total and the shares."]}, "run_times": {"this_property": ["r²SCAN+rVV10 finite-difference Γ-point phonons with their ground state (8 atoms, 108 k-points): 97 s on 16 vCPUs (Intel Xeon).", "r²SCAN DFPT permittivity and Born charges with their ground state (8 atoms, 108 k-points, further k-points of its own for the field's response): 34 s on 16 vCPUs (AMD EPYC).", "r²SCAN DFPT Raman tensors and χ⁽²⁾ with their ground state (8 atoms, 4×4×4 k-mesh, 7×7×7 k-mesh for the density and further k-points of its own for the field's response): 8.2 min on 16 vCPUs (Intel Xeon).", "Together these used 2.8 vCPU-hours."]}}